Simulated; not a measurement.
{"film": "amorphous Ga–Zn oxide (Ga:Zn = 2:1)", "defect": "an oxygen vacancy", "method": "Plane-wave PAW DFT in VASP 6.6.1, with the potentials In_d, Ga_d_GW, Zn, O and H, at 450 eV, in a periodic amorphous cell of about 72 metal atoms, made self-consistent at the one k-point (¼, ¼, ¼). Each run begins with a rough one in PBEsol, which in a charged cell gives a BRMIX warning, as it starts from neutral atoms. Every run is a single point at a structure that r²SCAN relaxed in our DFT code, in a cell that a learned potential had quenched. A defect's structure is a minimum from a search about one site. It needn't be the lowest there, nor its charge the stable one. The cell has one defect for about 100 O, and a uniform background cancels any charge. Its O are matched to the perfect film's by the least movement, which also names any vacant site, and a distance from the defect is from the nearest of that site and its H. r²SCAN and LAK are meta-GGAs, and HSE06 is a screened hybrid. A shift is a core electron's binding energy, as XPS sees it, less its element's mean in the perfect cell. An initial-state shift has no hole, and is that of the depth of r²SCAN's 1s level, for the metals too. A shift with the hole comes from the cost in total energy of taking an electron from one atom's O 1s, In 3d, Ga 2p or Zn 2p shell and out of the cell, while the valence electrons relax, without spin, and the atoms and the other core electrons are held. That cost less the 1s level's depth is set against its mean over eight O, or two atoms of that metal, drawn at random from the perfect cell, and the difference is added to the initial-state shift. A defect's cell is aligned with the perfect one on the levels of the half of the atoms that lie furthest from the defect. The atoms described are any hydroxyl's O, the nearest metal to any H on metal and, where electrons are trapped, the nearby metal or pair of metals whose spheres gain most s electrons in r²SCAN. Beside an H, those must also match the metals that hold the electrons in our DFT code. If that leaves no O or no metal, the most changed one is added, which is that within 4 Å whose 1s level the defect moves most, up or down. In, Ga and Zn count as bonded to O within 2.65, 2.35 and 2.5 Å, and to H within 2.45, 2.2 and 2.25, and H to O within 1.3.", "film's_making": "The film is modelled by 8 cubic, periodic and stoichiometric cells of 168 atoms, with no surface and no hydrogen of their own. A learned potential cooled each from a melt, at 10 K/ps from 1,900 to 700 K, at no pressure. r²SCAN relaxed the cells to zero pressure, though a cube keeps a shear stress of about 1 GPa, and aged them: it put a vacancy (neutral, and +2) or a proton at each O, or a hydride beside each metal atom, relaxed, undid that and relaxed again, and kept any form that was over 0.04 eV lower with no O–O or metal–metal bond. A wider search can still find lower ones. A sputtered or ALD film isn't made so, and its structure may differ.", "known_errors": "An initial-state shift can have the wrong sign beside a defect: in our first 450 or so defects, r²SCAN's hole added 0.4 to 1.0 eV at a hydroxyl, and took 0.3 to 1.0 eV from a metal with trapped electrons, 0.2 ± 0.1 from a hydride's metal and 0.1 ± 0.2 from an O beside a vacancy. Beside a charged defect that was alone, with no free carriers, the shifts would be roughly 0.2 eV higher for each positive charge and lower for each negative one, which can be 100% of them, and that isn't added. The few drawn atoms leave the zero of the shifts with a hole unsure by about 0.04 eV, or 8% of a shift of 0.5 eV. In five defects' cells, a cutoff of 600 eV or four k-points moved r²SCAN's shifts by at most 0.01 eV, or 2% of their mean size. Between gases, such shifts were within about 5% of those of PySCF with all electrons, though each metal had only two or three gases. No larger cell was tried, and no second code has repeated a film.", "lab_check": "Against hydroxyls' measured O 1s shifts in eight crystalline hydroxides and oxyhydroxides, r²SCAN's were 14% (0.16 eV) off on average, mostly too small, which passes our bar of 25%. LAK's and HSE06's were 12% off. In amorphous InGaZnO₄, ZnGa₂O₄ and ZnAl₂O₄, seven separations of O 1s from a metal's line, less the same in that metal's own oxide, were 92% (0.23 eV) off in r²SCAN, which misses that bar, though the sources themselves scatter by 0.1 to 0.3 eV. The shifts of metal–metal bonds in GaSe and InSe had the right sign and were 33% too small, but are too few for a test. No shift at a vacancy or a hydride was checked.", "series": "XPS shifts: oxygen vacancies in amorphous Ga–Zn oxide (Ga:Zn = 2:1)", "cell": {"name": "cell 6, site 112", "atoms_with_no_defect": "Ga48 Zn24 O96", "side_Å": 12.84, "film's_density_g/cm³": 5.08}, "charge": "+2", "metals_about_the_vacant_site_in_the_perfect_film": "Ga3", "atoms_within_4_Å_of_the_defect_or_described_below,_by_their_numbers_in_this_cell,_xyz_in_Å": "the vacant site: 0.00 0.00 0.00; O 122: -0.63 -2.42 0.34; O 114: 0.63 2.64 -0.23; Ga 39: 1.36 0.37 2.33; Ga 1: 1.84 1.55 -1.31; O 90: -0.11 1.43 2.48; O 130: -2.57 0.75 1.07; O 113: 2.45 1.12 1.06; O 126: 2.62 -0.09 -1.57; O 100: 0.69 -1.26 2.76; Ga 29: -3.24 -0.11 -0.34; Zn 50: -1.71 0.39 2.75; Ga 25: -0.29 2.96 1.44; Ga 4: 0.75 -3.24 -0.47; Zn 51: -0.77 -2.48 2.23; O 139: 0.85 1.84 -2.84; O 158: -2.87 -1.65 -1.19; O 75: -2.89 0.99 -1.89; Ga 33: 3.38 -1.34 -0.44; O 165: -0.52 -0.77 -3.57; Zn 65: -2.27 -0.69 -2.86; Ga 36: -2.00 -3.23 -0.87; O 133: 2.49 -2.90 -0.80", "atoms": [{"line": "O 1s of atom 126", "is": "the most changed O within 4 Å", "neighbours_(and_how_many_O_each_metal_has)": "Ga at 1.83 Å (4 O), Ga at 1.85 Å (4 O), Zn at 1.97 Å (4 O)", "from_the_defect_Å": 3.06, "in_the_perfect_film": "Ga at 1.83 Å (4 O), Ga at 1.89 Å (5 O), Zn at 1.94 Å (4 O)", "moved_from_there_Å": 0.16, "initial-state_shift_in_r²SCAN_eV": 0.44, "of_which_the_change_from_the_perfect_film_eV": 0.46, "shift_with_the_hole_eV": {"r²SCAN": 0.45, "LAK": 0.46, "HSE06": 0.46}}, {"line": "Ga 2p of atom 1", "is": "the most changed metal within 4 Å", "neighbours": "O at 1.83, 1.85, 1.96 and 1.99 Å; nearest metal Zn at 2.68 Å", "from_the_defect_Å": 2.74, "in_the_perfect_film": "O at 1.86, 1.89, 1.90, 2.06 and 2.09 Å; nearest metal Ga at 2.78 Å", "moved_from_there_Å": 0.84, "initial-state_shift_in_r²SCAN_eV": 0.57, "of_which_the_change_from_the_perfect_film_eV": 0.49, "shift_with_the_hole_eV": {"r²SCAN": 0.49, "LAK": 0.51, "HSE06": 0.52}}], "other_atoms_within_4_Å": {"columns": "the atom (and its neighbours), its distance from the defect in Å, its initial-state shift in r²SCAN, and the change in that from the perfect film, in eV", "rows": ["O 122 (Ga2Zn) 2.53 -0.46 0.06", "O 114 (Ga2Zn2) 2.73 0.27 0.41", "Ga 39 (4 O) 2.73 0.25 0.12", "O 90 (Ga2Zn, was Ga2Zn2) 2.87 -0.05 -0.38", "O 130 (GaZn2) 2.89 -0.53 -0.27", "O 113 (Ga2Zn, was Ga3Zn) 2.90 0.12 0.10", "O 100 (Ga2Zn) 3.11 -0.36 -0.08", "Ga 29 (4 O) 3.26 -0.10 -0.14", "Zn 50 (4 O) 3.26 0.38 -0.21", "Ga 25 (4 O) 3.30 -0.07 -0.01", "Ga 4 (4 O) 3.36 0.03 -0.08", "Zn 51 (4 O) 3.42 -0.33 -0.09", "O 139 (Ga2Zn) 3.49 -0.33 -0.12", "O 158 (Ga2Zn) 3.52 -0.26 -0.10", "O 75 (Ga3Zn) 3.59 0.08 -0.36", "Ga 33 (4 O) 3.66 0.20 0.12", "O 165 (GaZn2) 3.69 -0.61 -0.13", "Zn 65 (4 O) 3.72 -0.41 -0.14", "Ga 36 (5 O) 3.90 -0.40 -0.04", "O 133 (Ga3) 3.90 0.20 -0.02"]}, "initial-state_shifts_in_r²SCAN_of_the_cell's_95_O": {"mean_change_from_the_perfect_film_of_the_12_within_4_Å_eV": -0.04, "greatest_eV": {"here": 1.05, "at_the_same_sites_in_the_perfect_film": 0.83}, "number_over_+0.8_eV": {"here": 2, "at_the_same_sites_in_the_perfect_film": 2}}, "rough_addition_to_the_shifts_beside_the_defect_if_it_were_alone,_with_no_background_or_free_carriers,_as_a_point_charge_in_the_film's_calculated_static_permittivity_eV": 0.5, "mean_seconds_for_one_hole_on_16_vCPUs,_with_the_last_two_starting_from_r²SCAN's_orbitals": {"the start in PBEsol": 204, "r²SCAN": 277, "LAK": 306, "HSE06": 2428}, "run_times": ["r²SCAN ground state, with core levels and field gradients, in VASP, 2 runs (167 to 168 atoms): 411 to 628 s each on 16 vCPUs (Intel Xeon).", "single points with a core hole in r²SCAN, then LAK, then HSE06, in VASP, 2 runs (167 atoms): 2,853 to 3,580 s each on 16 vCPUs (AMD EPYC, Intel Xeon).", "LAK ground state, with core levels and field gradients, in VASP (167 atoms): 465 s on 16 vCPUs (AMD EPYC).", "HSE06 ground state, with core levels and field gradients, in VASP (167 atoms): 2,635 s on 16 vCPUs (AMD EPYC)."]}